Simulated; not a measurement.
{"formula": "Ba2CuAgN", "space_group": "P2_1/m", "property": "Bader charges", "method": {"name": "r²SCAN+rVV10, with Bader's analysis of the density", "program": "our DFT code", "known_error": "In our tests on over 100 crystals, our DFT code's and VASP's mean charges of an element differed by 0.01 e in the median, and by about 0.3 e at most, in perchlorates, where our DFT code's match a calculation with all the electrons."}, "notes": ["A Bader charge is not an oxidation state: in a salt it's usually smaller, and in an alloy it also counts how the atoms share the space.", "Our own script averages the atoms' charges, and gives any maximum of the density on a bond between two like atoms of a non-metal or metalloid to those atoms.", "Electrons between the atoms, as in an electride, count as an atom's unless the density has a maximum there."], "structure": {"cell": {"a": 6.918, "b": 4.261, "c": 9.285, "beta": 109.7}, "sites": [["Ba", "2e", 0.1877, 0.25, 0.367], ["Ba", "2e", 0.2162, 0.25, 0.9693], ["Cu", "2e", 0.5369, 0.25, 0.7478], ["Ag", "2e", 0.6757, 0.25, 0.3096], ["N", "2e", 0.8216, 0.25, 0.8337]], "relaxed_in": "r²SCAN+rVV10", "starting_structure": "a calculated one from the Alexandria database"}, "values": {"mean_charges_e": {"Ba": 1.27, "Cu": -0.1, "Ag": -0.82, "N": -1.62}, "mean_basin_volumes_Å3": {"Ba": 28.6, "Cu": 19.6, "Ag": 34.1, "N": 17.9}}, "ground_state": {"method": "r²SCAN+rVV10", "program": "our DFT code", "energy_above_hull_meV_per_atom": 92, "magnetic_order": "none"}, "run_times": {"this_property": ["Our DFT code, r²SCAN+rVV10 single point with Bader charges (10 atoms, 336 k-points): 17 s on 16 vCPUs (AMD EPYC)."]}}